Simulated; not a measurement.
{"formula": "Tl2CeNpO6", "space_group": "Fm-3m", "property": "Mössbauer parameters", "of": {"nucleus": "237Np"}, "method": {"name": "r²SCAN", "program": "dft", "known_error": "In our tests its isomer shifts missed 6 measured ones by 6 mm/s on average, of a range of 92."}, "notes": ["The parameters are for atoms at rest. They are calculated with harder PAW data than usual. Velocities are for the γ ray of 59.54 keV. They are calculated without the U, on the structure and in the magnetic order that r²SCAN+U gave.", "The isomer shift is against NpAl₂, from the density at the nucleus by a straight line that is fitted to the measured shifts of 6 sites. So few sites, of which only one is in a metal, make the known error itself unsure. The one of Np(VI) was missed by 16 mm/s when it was left out of the fit.", "The line was fitted to shifts from −57 to +35 mm/s, so one outside that range may be further off.", "The remaining notes are on the crystal's structure and ground state.", "The ground state's moments on neptunium are the spins alone, without the orbital moments that spin–orbit coupling brings. The real moments on neptunium, and their order, may be quite different, or they may vanish.", "In our tests on UO₂, CeO₂ and CeF₃, the gap in r²SCAN+U was about 1 to 3 eV too narrow (against the measured gaps in Chen and Kaltsoyannis, J. Phys. Chem. C 126, 11426, 2022; Lukens et al., Chemical Science, 2023; and Itoh et al., Journal of Luminescence, 2009).", "With spin–orbit coupling a gap in r²SCAN+U is usually too narrow, so it needn't be nearer the real one than the gap without.", "r²SCAN+U can choose the wrong magnetic order, or give one to a crystal that really has none."], "caution": "The crystal's structure or ground state is in some doubt; see the notes after the results.", "structure": {"cell": {"a": 8.668}, "sites": [["Tl", "8c", 0.25, 0.25, 0.25], ["Ce", "4a", 0, 0, 0], ["Np", "4b", 0.5, 0.5, 0.5], ["O", "24e", 0.2607, 0, 0]], "relaxed_in": "r²SCAN+U (U = 1 eV on Ce and 1 eV on Np)", "starting_structure": "a calculated one from the Alexandria database"}, "values": {"sites": {"Np": {"isomer_shift_mm_per_s": -61, "quadrupole_coupling_mm_per_s": 0}}}, "ground_state": {"method": "r²SCAN+U", "program": "dft", "energy_above_hull_meV_per_atom": 59, "magnetic_order": "antiferromagnetic"}, "notes_on_the_results": {"notes": ["No hyperfine field is given, since at Np it usually comes mostly from the 5f electrons' orbital moment, which needs spin–orbit coupling.", "The remaining notes are on the crystal's structure and ground state.", "The electrons with a U may settle in several states, and this is the lowest that a search found in this cell."]}, "run_times": {"this_property": ["r²SCAN single point (20 atoms, 32 k-points, spin-polarised): 1.7 min on 4 vCPUs (Intel Xeon).", "r²SCAN single point (20 atoms, 108 k-points, spin-polarised): 24 s on 16 vCPUs (Intel Xeon).", "r²SCAN single point with electric field gradients (20 atoms, 108 k-points, spin-polarised, 800 eV cutoff): 1.8 min on 16 vCPUs (Intel Xeon).", "Together these used 42 vCPU-minutes."]}}